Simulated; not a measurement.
{"formula": "Ba2YTaO6", "space_group": "I4/m", "property": "point defect", "of": {"defect": "Ta vacancy"}, "method": {"name": "DD-RSH-CAM supercell at one k-point, with the atoms held where r²SCAN left them after a search in PBEsol, and corrected for its size", "program": "VASP 6.6.1, with our DFT code for the band gap and the permittivities, and pydefect 0.10.1 for the correction"}, "notes": ["Charges from +3 to −5 were calculated, in a supercell of 60 atoms whose images lie 10.3 Å apart. There, at one mean-value k-point, away from Γ, VASP relaxed 71 defect structures with PBEsol, and then, with r²SCAN, the best at each charge that the defect held. A relaxation stops, often at its first step in the second functional, once it is predicted to gain under 4 meV more in the first or 8 meV in the second, and that gain is counted. One that runs out of steps may have up to 50 meV left. The size correction (after Kumagai and Oba) uses a static permittivity of 34 to 36 by axis.", "Only the nearest neighbours are listed, so longer bonds may be left out.", "The remaining notes are on the crystal's structure and ground state.", "In a wide-gap oxide of Ti, V, Nb, Ta, Mo or W, the gap in r²SCAN is typically 0 to 15% below the measured edge of absorption, by our tests."], "caution": "Some of these results are doubtful; see the notes after them.", "structure": {"cell": {"a": 5.965, "c": 8.48}, "sites": [["Ba", "4d", 0, 0.5, 0.25], ["Y", "2a", 0, 0, 0], ["Ta", "2b", 0, 0, 0.5], ["O", "4e", 0, 0, 0.2645], ["O", "8h", 0.2394, 0.29, 0]], "relaxed_in": "r²SCAN", "starting_structure": "a calculated one from the Materials Project"}, "values": {"host_band_gap_eV": 6.32, "stable_charges": [3, -1, -5], "further_charges_may_be_stable": true, "transition_levels": [{"charges": "+3/-1", "above_valence_band_eV": 2.62, "below_conduction_band_eV": 3.7}, {"charges": "-1/-5", "above_valence_band_eV": null, "below_conduction_band_eV": null}]}, "ground_state": {"method": "r²SCAN", "program": "our DFT code", "energy_above_hull_meV_per_atom": 0, "magnetic_order": "none"}, "notes_on_the_results": {"notes": ["VASP then ran DD-RSH-CAM on ten of the defect's structures and on the perfect cell, with the atoms held. Those are the states that were stable in r²SCAN or might become so, and the hybrid hasn't tested any other charge. The valence-band top is the perfect cell's highest level, moved by r²SCAN's step from its k-point to the true top, and the gap of 6.3 eV is DD-RSH-CAM's by our DFT code. These values leave out spin–orbit coupling, which narrows the ground state's gap by 0.07 eV. DD-RSH-CAM's share of exact exchange falls from 100% at short range to 24% at long range, which is the inverse of the crystal's electronic permittivity, and is half way between at 0.3 Å. Where a band edge is made of d levels whose shell isn't full, DD-RSH-CAM's gap can be far too wide: by 1 to 3 eV in the monoxides from MnO to NiO (Liu et al., 2020, J. Phys.: Condens. Matter 32, 015502). In our tests it is 0.7 eV too wide in TiO₂, whose shell is empty, and in LiCoO₂, whose cobalt has no moment, it is 6.5 eV where HSE06 gives 4.2.", "A hybrid can put a charge's structures and spins in another order than r²SCAN does, and tends to favour bonds between anions. So any other one that r²SCAN had relaxed was to be repeated too, if by r²SCAN's differences of energy it would come within 0.2 eV of being stable in DD-RSH-CAM, or within 0.8 eV where it has more such bonds than r²SCAN's choice. That added one run, at a charge of −1, but that changes none of the stable states.", "As the Fermi level rises through the gap, the defect's charge goes from +3 to −1, then −5. (+3/−1) lies 2.62 eV above the valence-band top and 3.70 eV below the conduction-band bottom. It takes more than one electron at once (negative U), and there the charge +2 lies 0.33 eV higher, +1 lies 0.20 eV higher and 0 lies 0.45 eV higher.", "At a charge of −5, its 6 nearest O (at first 2.00 Å away) move about 0.25 Å outwards. At a charge of −1, one O atom nearby moves 1.7 Å, and then has 2 O at 1.45 to 1.49 Å. At a charge of +3, one O atom nearby moves 1.6 Å, and then has 2 O at 1.46 Å, while one other O atom moves 1.6 Å, and 6 atoms have between them formed 4 O–O bonds of 1.46 Å.", "At a charge of −2, DD-RSH-CAM leaves a force of 2.9 eV/Å, net of any in the perfect cell, on an atom of a localised state that misses being stable by 0.26 eV, so that state might gain up to some tenths of an eV by relaxing.", "At a charge of 0, −1 and −3 at least one starting structure didn't settle, or rearranged the whole cell, and is left out. At a charge of −3 or above, the vacancy's holes can bond the anions around it in many ways. So further starting structures brought those anions together, or moved one towards the empty site. The most promising new structures, if any, were also relaxed in r²SCAN, and count where it finds them clearly lower. A still lower one isn't ruled out. At a charge of −5 the correction for the cell's size is 3.1 eV. It takes the charge as a point, and hasn't been tested here at so high a charge, so what rests on that state is less sure than usual.", "Separate calculations, on this crystal or similar ones, suggest that, at a charge of −2, −3, −4 or −5, the vacancy may have a lower structure than this search found, in which an atom of another element has left its own site for the empty one. So the values that this is estimated to change most aren't given, and others may be off by some tenths of an eV. The other values and notes are for the structures that were found, which may persist behind a barrier that wasn't calculated."], "on_the_method": {"known_error": "This sort of defect wasn't checked systematically, but donors' levels deeper than 0.1 eV were 0.4 eV from measured ones on average, and anion vacancies' 0.2 eV."}}, "run_times": {"this_property": ["Our DFT code, r²SCAN DFPT permittivity and Born charges with their ground state (10 atoms, 4×4×4 k-mesh, further k-points of its own for the field's response): 5 s on 16 vCPUs (AMD EPYC).", "Our DFT code, RPA@r²SCAN dielectric matrix at one q-point with its ground state (10 atoms, 4 k-points, 629 empty bands, 150 eV screening cutoff): 13 s on 16 vCPUs (Intel Xeon).", "Our DFT code, DD-RSH-CAM single point (10 atoms, 4×4×4 k-mesh): 28 s on 16 vCPUs (Intel Xeon).", "Our DFT code, DD-RSH-CAM's screened stand-in single point with band energies (10 atoms, 4×4×4 k-mesh, bands at 2 k-points): 34 s on 16 vCPUs (Intel Xeon).", "Our DFT code, HSE06 single point with band energies (10 atoms, 4×4×4 k-mesh, bands at 2 k-points): 33 s on 16 vCPUs (Intel Xeon).", "Our DFT code, r²SCAN single point with band energies (10 atoms, 5×5×5 k-mesh, bands at 4 k-points): 14 s on 4 vCPUs (Intel Xeon).", "Our DFT code, r²SCAN DFPT Γ-point phonons, permittivity and Born charges with their ground state (10 atoms, 4×4×4 k-mesh, further k-points of its own for the field's response): 20 s on 16 vCPUs (AMD EPYC).", "pydefect, finite-size charge corrections, 99 runs: 1 to 4 s each on 4 vCPUs, summing to 3.9 min.", "Its runs, timed or not, include those on the perfect crystal, and the semilocal search for the defect's structures."]}}